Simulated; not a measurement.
{"formula": "CsNH2SO3", "space_group": "Pnma", "property": "large polarons", "method": {"name": "r²SCAN, by Fröhlich's model and Feynman's solution of it, from the band masses, the Born charges and the vibrations at Γ", "program": "dft", "known_error": "In our tests on six simple semiconductors and halides, the electrons' coupling lay within 20% of the value that follows from measurements in five (listed by Devreese, arXiv:cond-mat/0004497) and was half of it in CuCl (whose measured phonon we took from memory), and holes, edges of d or f bands and compounds of Pb, Bi or Po weren't tested."}, "notes": ["Masses are in electron masses, at the polar phonons' energy from each band edge, and α is the Fröhlich coupling. The model leaves out short-range forces, which can trap a carrier whatever its α.", "Here k is in the reciprocal vectors of the cell that is given.", "The remaining notes are on the crystal's structure and ground state.", "A real form can lie above another if it is made at high pressure or temperature. DFT can also misrank two forms, as r²SCAN puts rutile above anatase, and hcp Co above bcc.", "The gap in r²SCAN is typically 20 to 30% too narrow, by our tests."], "caution": "Some of these results are doubtful; see the notes after them.", "structure": {"cell": {"a": 8.625, "b": 6.577, "c": 8.49}, "sites": [["Cs", "4c", 0.1231, 0.25, 0.0803], ["N", "4c", 0.5029, 0.25, 1.0007], ["H", "8d", 0.0073, 0.1249, 0.4286], ["S", "4c", 0.1441, 0.25, 0.6334], ["O", "4c", 0.2943, 0.25, 0.5538], ["O", "8d", 0.1169, 0.0636, 0.7233]], "relaxed_in": "r²SCAN", "starting_structure": "a calculated one from the Materials Project"}, "values": {"electron_frohlich_coupling": null, "electron_polaron_binding_meV": null, "electron_polaron_mass_m_e": null, "hole_frohlich_coupling": null, "hole_polaron_binding_meV": null, "hole_polaron_mass_m_e": null, "mean_longitudinal_polar_phonon_meV": null}, "ground_state": {"method": "r²SCAN", "program": "dft", "energy_above_hull_meV_per_atom": 86, "magnetic_order": "none"}, "notes_on_the_results": {"notes": ["A vibration at Γ is too near zero to tell whether the crystal would distort. It lies at 24i cm⁻¹, and its kinetic energy is 66% O and 25% N.", "ε∞ is 2.33. What follows is for the undistorted crystal, and leaves out any vibration that stays imaginary with the long wave's own field. By the others, 1/ε∞ − 1/ε₀, as a mean over directions, is 0.266. The longitudinal polar modes that screen most lie between 10 and 132 meV. One mean stands for them only roughly. Of all this, only ε∞ counts as a value.", "Electrons, at Γ: the conductivity mass is 0.51, and α uses ⟨√m⟩² = 0.51. Summed over the polar modes, α is 5.05, and with a mean phonon of 25 meV the length √(ħ/2mω) is 17.2 Å. The polaron is bound by 137 meV, and its mass is 2.1. None of these numbers for the electrons counts as a value, since the crystal may distort.", "Holes, at a point near k = (0, 0.33, 0): their bands are flat in some direction, so they have no mass, and the model doesn't apply.", "The remaining notes are on the crystal's structure and ground state.", "Another structure of this formula, a measured one (COD 8101552) in space group P2_1/c, lies 26 meV per atom below the crystal."]}, "run_times": {"this_property": ["r²SCAN DFPT Γ-point phonons, permittivity and Born charges with their ground state (32 atoms, 24 k-points, further k-points of its own for the field's response): 2.5 min on 16 vCPUs (Intel Xeon).", "r²SCAN single point with band energies, 2 runs (32 atoms, 24 k-points): 16 s (bands at 56 k-points) and 19 s (bands at 99 k-points) on 16 vCPUs (Intel Xeon).", "r²SCAN single point with band energies (32 atoms, 24 k-points, bands at 1 k-point): 27 s on 4 vCPUs (Intel Xeon).", "Together these used 51 vCPU-minutes."]}}